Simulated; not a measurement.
{"material": "amorphous HfAl₂O₅", "defect": "W in place of Hf", "method": "These results are calculated by density functional theory, in the hybrid HSE06 unless a key names another functional. The film is modelled by 6 periodic cells, with no surface, which were chosen from 8 for a low energy and a wide gap. First the learned potential PET-MAD-S 1.6 quenched them from the melt at about 70 K/ps, with springs to keep hot anions from pairing. r²SCAN then aged each by keeping whichever of over 100 local disturbances lowered it, and r²SCAN+rVV10 relaxed it to zero stress. Plain r²SCAN then relaxed its atoms once more. Each site is a random Hf atom of a cell. The film only relaxes about the defect, and isn't melted or annealed with it, so an impurity that was there during growth may be bonded otherwise. Our plane-wave PAW DFT code relaxed each charge at fixed volume and spin, first in r²SCAN (500 eV) from distorted starts and from the neighbouring charges' structures, and then in HSE06 (450 eV) from the best of those, at the k-point (¼, ¼, ¼), with Γ too for the band edges. Spin–orbit coupling and zero-point motion are left out. Charged cells have Kumagai and Oba's correction, and vertical levels that of Gake et al., both in our own code, with the film's dielectric constants from perturbation theory in r²SCAN, at Γ in one to three of its cells.", "known_error": "In our tests, mostly on vacancies, H and main-group guests in oxides and nitrides, a site's thermodynamic level in HSE06 moved by 0.05 eV in VASP at the same structures (root mean square), by 0.2 in a cell four times as large, and by 0.2 with 60% more starts, which moved a mean of six sites by 0.1. Most hardly moved, and a few by 1 eV or more. Those starts moved HSE06's vertical levels by 0.4 eV, and formation energies in both HSE06 and r²SCAN by 0.2, apart from two sites in Si₃N₄. Where we compared them, HSE06's gaps of such cells lay from about 1.5 eV under measured ones (SiO₂ and AlN) to about 1 over (Nb₂O₅), so whether a level near an edge is in a real film's gap isn't settled.", "check_against_measurements": "In HSE06, eleven vertical levels in amorphous oxides were 0.9 eV from measured absorption, photoemission and detrapping energies (root mean square), which misses our bar of 0.6, though an absorption also has the attraction that these leave out. The error in a change was 1.2 eV, against 2.1 for predicting none. HSE06's thermodynamic levels in two silicate glasses failed against redox potentials in melts: under 80% of pairs were in order, and changes were worse than predicting none. A melt compensates each charge and these cells don't, and the errors follow the defect's charge, by about 1 eV for each unit.", "definitions": "A level is the Fermi level at which two relaxed charges are equal in energy, whatever barrier lies between them. A vertical level keeps the atoms of its first charge, and has no attraction between electron and hole. Each method's edges are its own highest filled and lowest empty levels of the same cell with nothing added. They can be tail states, and they and the film's own traps can lie on the miscoordinated atoms that a fast quench leaves. U is the level at which a charge gains an electron less that at which it loses one. It is given only at sites where every carrier is on or beside the defect, and the spin on the W changes in both steps with no bond between anions made or broken, so its mean needn't be the difference of the mean levels. A carrier counts as spread if under about half of it lies in a sphere of 15 atoms' volume. So small a cell can't hold a shallow, hydrogen-like state. A state with no unpaired electron is spin-restricted. Each method has its own state of each charge, which is the lowest that it found, except that one with a spread carrier has to be 0.7 eV lower to count, and one with a carrier trapped elsewhere 0.5 eV. Charges that weren't tried can be lower, as the film itself can trap further carriers. A bond is any contact within 0.45 Å of the covalent radii's sum that no third atom bridges at over 80°. Formation energies have the Fermi level at the method's own valence edge, and exchange atoms with bcc W and hcp Hf. They leave out what the glass itself gained, where undoing the defect shows a gain. If the W held all the change, its formal valence would be the charge plus 4. An atom's spin or share is that in its Voronoi cell.", "charges_tried": ["+2", "+1", "0", "−1"], "site": "5 of 6", "place_angstrom": [7.99, 7.47, 10.2], "bonds_of_the_Hf_that_was_there_in_r2scan": "O at 1.95, O at 2.13, O at 2.16, O at 2.17, O at 2.19, O at 2.19, O at 2.39 Å", "the_host_cells_atoms_by_number_of_bonds_in_r2scan": {"Al": {"4": 15, "5": 12, "6": 1}, "Hf": {"5": 1, "6": 10, "7": 3}, "O": {"2": 6, "3": 56, "4": 8}}, "structure_before_relaxing_made_from_the_r2scan_host": {"lattice_angstrom": [[10.618, 0.159, -0.004], [0.159, 11.308, 0.23], [-0.005, 0.229, 10.898]], "positions_angstrom": {"Al1": [0.99, 9.96, 5.15], "Al2": [2.52, 11.26, 3.13], "Al3": [4.6, 9.72, 4.42], "Al4": [9.24, 10.96, 9.61], "Al5": [4.25, 2.27, 3.97], "Al6": [3.45, 5.4, 7.94], "Al7": [0.37, 10.29, 1.71], "Al8": [7.95, 9.86, 1.03], "Al9": [1.33, 5.86, 6.26], "Al10": [2.02, 4.98, 10.68], "Al11": [8.77, 0.58, 6.3], "Al12": [4.76, 6.37, 10.6], "Al13": [8.96, 1.45, 0.62], "Al14": [5.3, 5.09, 2.77], "Al15": [1.32, 0.73, 10.4], "Al16": [6.18, 1.04, 2.01], "Al17": [0.28, 8.64, 10.12], "Al18": [4.34, 3.21, 1.13], "Al19": [1.11, 1.17, 5.49], "Al20": [1.08, 3.37, 8.15], "Al21": [9.32, 8.65, 3.55], "Al22": [3.36, 9.65, 9.55], "Al23": [10.14, 5.83, 8.77], "Al24": [3.46, 7.29, 4.1], "Al25": [6.49, 0.38, 4.96], "Al26": [2.28, 7.64, 0.85], "Al27": [2.99, 8.5, 6.92], "Al28": [2.62, 1.19, 8.22], "Hf29": [9.93, 8.75, 7.07], "Hf30": [6.82, 5.94, 7.63], "Hf31": [9.13, 1.92, 3.62], "Hf32": [6.51, 9.34, 7.4], "Hf33": [1.32, 2.82, 2.35], "Hf34": [6.52, 7.05, 4.59], "Hf35": [5.72, 0.67, 9.84], "Hf36": [5.57, 2.73, 7.17], "Hf37": [8.48, 2.88, 8.6], "Hf38": [5.12, 9.12, 1.51], "Hf39": [1.18, 5.87, 3.1], "Hf40": [9.1, 4.32, 5.71], "Hf41": [8.8, 5.41, 2.33], "O42": [9.84, 7.03, 2.91], "O43": [-0.4, 8.75, 5.03], "O44": [10.76, 5.18, 5.09], "O45": [4.16, 9.29, 8.01], "O46": [4.97, 4.94, 0.99], "O47": [6.89, 5.74, 3.03], "O48": [3.45, 5.52, 9.72], "O49": [10.42, 11.64, 10.9], "O50": [6.49, 10.65, 1.79], "O51": [8.18, 5.79, 0.59], "O52": [8.33, 10.14, 6.82], "O53": [2.52, 7.51, 2.63], "O54": [5.89, 7.5, 6.52], "O55": [1.64, 2.17, 9.41], "O56": [6.76, 1.24, 6.45], "O57": [10.59, 6.75, 7.27], "O58": [5.05, 4.78, 7.62], "O59": [10.23, 1.65, 1.87], "O60": [4.64, 5.96, 4.13], "O61": [2.31, 4.28, 3.22], "O62": [3.49, 8.68, 5.24], "O63": [6.07, 6.77, 9.51], "O64": [2.81, 6.82, 7.22], "O65": [4.97, 3.37, 2.82], "O66": [10.62, 11.42, 5.97], "O67": [7.7, 8.43, 4.06], "O68": [5.77, 10.23, 5.6], "O69": [8.99, 0.97, 8.14], "O70": [7.84, 5.96, 5.76], "O71": [7.95, 7.96, 8.06], "O72": [8.13, 0.37, 4.42], "O73": [9.1, 2.97, 10.39], "O74": [4.14, 7.57, 0.55], "O75": [10.39, 9.83, 8.73], "O76": [0.83, 8.78, 0.91], "O77": [2.26, -0.05, 4.84], "O78": [2.14, 8.4, 9.92], "O79": [8.38, 5.52, 8.87], "O80": [8.55, 3.84, 3.77], "O81": [9.14, 2.3, 5.74], "O82": [1.06, 10.2, 3.36], "O83": [5.16, 8.28, 3.45], "O84": [6.88, 8.38, 0.8], "O85": [0.81, 4.68, 9.48], "O86": [9.29, 9.92, 2.24], "O87": [1.63, 1.9, 6.98], "O88": [1.64, 6.0, 0.91], "O89": [4.33, 1.43, 8.38], "O90": [7.76, 1.75, 1.97], "O91": [5.18, 1.71, 0.68], "O92": [10.57, 4.48, 2.12], "O93": [4.48, 10.43, 10.74], "O94": [1.75, 0.12, 1.15], "O95": [4.0, 10.35, 2.89], "O96": [7.82, 0.41, 10.65], "O97": [10.08, 7.26, 9.83], "O98": [0.55, 2.11, 4.11], "O99": [2.31, 11.07, 9.36], "O100": [10.04, 3.94, 7.63], "O101": [2.12, 4.47, 7.22], "O102": [8.93, 9.39, 10.57], "O103": [7.35, 3.9, 7.08], "O104": [2.63, 3.32, 0.68], "O105": [5.53, 1.03, 3.66], "O106": [4.38, 2.61, 5.63], "O107": [2.01, 6.57, 4.81], "O108": [2.95, 1.66, 2.95], "O109": [6.58, 10.49, 9.0], "O110": [6.56, 2.34, 9.05], "O111": [1.36, 9.09, 6.71], "W112": [7.99, 7.47, 10.2]}}, "gap_in_hse06_ev": 5.74, "gap_in_r2scan_ev": 4.64, "levels": [{"charges": "+2/+1", "above_valence_edge_in_hse06_ev": 2.96, "below_conduction_edge_in_hse06_ev": 2.78, "above_valence_edge_in_r2scan_ev": 2.28}, {"charges": "+1/0", "above_valence_edge_in_hse06_ev": 3.69, "below_conduction_edge_in_hse06_ev": 2.05, "above_valence_edge_in_r2scan_ev": 2.93}, {"charges": "0/−1", "above_valence_edge_in_hse06_ev": 5.18, "below_conduction_edge_in_hse06_ev": 0.56, "above_valence_edge_in_r2scan_ev": 4.33}], "vertical_levels": [{"from_charge": "+2", "to_charge": "+1", "above_valence_edge_in_hse06_ev": 4.02, "below_conduction_edge_in_hse06_ev": 1.72}, {"from_charge": "+1", "to_charge": "+2", "above_valence_edge_in_hse06_ev": 1.9, "below_conduction_edge_in_hse06_ev": 3.84}, {"from_charge": "+1", "to_charge": "0", "above_valence_edge_in_hse06_ev": 4.77, "below_conduction_edge_in_hse06_ev": 0.97}, {"from_charge": "0", "to_charge": "+1", "above_valence_edge_in_hse06_ev": 2.6, "below_conduction_edge_in_hse06_ev": 3.15}, {"from_charge": "0", "to_charge": "−1", "above_valence_edge_in_hse06_ev": 6.35, "below_conduction_edge_in_hse06_ev": -0.61, "notes_on_hse06": ["Here it lies within the conduction band."]}, {"from_charge": "−1", "to_charge": "0", "above_valence_edge_in_hse06_ev": 3.62, "below_conduction_edge_in_hse06_ev": 2.12}], "u_by_charge_in_hse06_ev": {"+1": 0.73, "0": 1.49}, "states_in_hse06": [{"charge": "+2", "unpaired_electrons": 0, "lowest_of_the_charges_tried_at_fermi_levels": "below 2.96 eV", "formation_energy_in_r2scan_ev": 1.37, "correction_included_in_hse06_ev": 0.36, "bonds_of_the_added_W": "O at 1.79, O at 1.95, O at 1.99, O at 2.02, O at 2.03, O at 2.05, O at 2.18 Å", "unpaired_electrons_tried_in_either_method": [0], "starts": {"HSE06": 1, "r²SCAN": 7}, "largest_force_ev_per_angstrom": 0.014, "relaxed_positions_of_atoms_that_moved_over_0.15_angstrom": {"Hf37": [8.47, 2.75, 8.53], "O51": [8.2, 6.05, 0.56], "O63": [6.17, 6.8, 9.65], "O71": [7.87, 8.03, 8.3], "O79": [8.34, 5.72, 8.99], "O84": [6.87, 8.35, 0.62]}}, {"charge": "+1", "unpaired_electrons": 1, "carriers": "on or beside the defect", "lowest_of_the_charges_tried_at_fermi_levels": "above 2.96 eV and below 3.69 eV", "formation_energy_in_r2scan_ev": 3.65, "correction_included_in_hse06_ev": 0.05, "bonds_of_the_added_W": "O at 1.86, O at 2.00, O at 2.04, O at 2.07, O at 2.08, O at 2.13, O at 2.17 Å", "atoms_with_most_spin": [{"atom": "W112", "spin": 0.73}], "unpaired_electrons_tried_in_either_method": [1], "starts": {"HSE06": 1, "r²SCAN": 9}, "largest_force_ev_per_angstrom": 0.021, "relaxed_positions_of_atoms_that_moved_over_0.15_angstrom": {"O51": [8.14, 6.01, 0.62], "O79": [8.36, 5.73, 8.98]}}, {"charge": "0", "unpaired_electrons": 2, "carriers": "on or beside the defect", "lowest_of_the_charges_tried_at_fermi_levels": "above 3.69 eV and below 5.18 eV", "formation_energy_in_r2scan_ev": 6.58, "bonds_of_the_added_W": "O at 1.94, O at 2.10, O at 2.12, O at 2.12, O at 2.14, O at 2.16, O at 2.23 Å", "atoms_with_most_spin": [{"atom": "W112", "spin": 1.48}, {"atom": "O51", "spin": 0.11, "from_the_added_atom_angstrom": 1.9, "bonds": "Hf at 1.88, W at 1.94 Å"}], "unpaired_electrons_tried_in_either_method": [0, 2], "starts": {"HSE06": 1, "r²SCAN": 11}, "largest_force_ev_per_angstrom": 0.017, "relaxed_positions_of_atoms_that_moved_over_0.15_angstrom": {"O79": [8.39, 5.69, 8.94]}}, {"charge": "−1", "unpaired_electrons": 3, "carriers": "on or beside the defect", "lowest_of_the_charges_tried_at_fermi_levels": "above 5.18 eV", "formation_energy_in_r2scan_ev": 10.91, "correction_included_in_hse06_ev": 0.2, "bonds_of_the_added_W": "O at 1.99, O at 2.10, O at 2.14, O at 2.17, O at 2.17, O at 2.21 Å", "atoms_with_most_spin": [{"atom": "W112", "spin": 2.1}, {"atom": "O51", "spin": 0.12, "from_the_added_atom_angstrom": 2.0, "bonds": "Hf at 1.88, W at 1.99 Å"}, {"atom": "O63", "spin": 0.1, "from_the_added_atom_angstrom": 2.2, "bonds": "Al at 1.74, Hf at 2.12, W at 2.21 Å"}], "other_minima": [{"uncorrected_energy_over_this_in_hse06_ev": 0.22, "unpaired_electrons": 1}], "unpaired_electrons_tried_in_either_method": [1, 3], "starts": {"HSE06": 2, "r²SCAN": 12}, "largest_force_ev_per_angstrom": 0.018, "relaxed_positions_of_atoms_that_moved_over_0.15_angstrom": {"O51": [8.09, 5.92, 0.55], "O63": [6.1, 6.6, 9.53], "O79": [8.51, 5.23, 8.73], "O100": [10.11, 3.73, 7.48], "W112": [7.91, 7.68, 10.19]}}]}